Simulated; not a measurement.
{"formula": "Sr2MgGe2O7", "space_group": "P-42_1m", "property": "point defect", "of": {"defect": "Sr on Mg's site"}, "method": {"name": "r²SCAN supercell at one k-point, searched from several starting structures in PBEsol, corrected for its size, and set against HSE06's band edges", "program": "VASP 6.6.1, with our DFT code for the band edges and the permittivity, and pydefect 0.10.1 for the correction", "known_error": "This sort of defect wasn't checked systematically, but donors' levels deeper than 0.1 eV were 0.4 eV from measured ones on average, and anion vacancies' 0.6 eV; formation energies were 0.5 eV off for Schottky and Frenkel pairs, nearly all in halides, and a like calculation of neutral oxygen vacancies was 0.8 eV off."}, "notes": ["Charges from +2 to −2 were calculated, in a supercell of 48 atoms whose images lie 9.8 Å apart. There, at one mean-value k-point, away from Γ, VASP relaxed ten defect structures with PBEsol, and then, with r²SCAN, the best at each charge that the defect held. A relaxation stops, often at its first step in the second functional, once it is predicted to gain under 4 meV more in the first or 8 meV in the second, and that gain is counted. One that runs out of steps may have up to 50 meV left. The size correction (after Kumagai and Oba) uses a static permittivity of 7.1 to 9.6 by axis.", "An electron that might trap itself beside it wasn't sought.", "The remaining notes are on the crystal's structure and ground state.", "The gap in r²SCAN is typically 20 to 30% too narrow, by our tests."], "caution": "Some of these results are doubtful; see the notes after them.", "structure": {"cell": {"a": 8.175, "c": 5.318}, "sites": [["Sr", "4e", 0.1652, 0.6652, 0.4917], ["Mg", "2a", 0, 0, 0], ["Ge", "4e", 0.3572, 0.8572, 0.0505], ["O", "2c", 0, 0.5, 0.817], ["O", "4e", 0.3615, 0.8615, 0.7261], ["O", "8f", 0.0816, 0.1783, 0.7949]], "relaxed_in": "r²SCAN", "starting_structure": "a calculated one from the Materials Project"}, "values": {"stable_charges": null, "transition_levels": null, "formation_energy_with_fermi_level_at_valence_band_top_eV": null, "formation_energy_with_fermi_level_in_mid_gap_eV": null}, "ground_state": {"method": "r²SCAN", "program": "our DFT code", "energy_above_hull_meV_per_atom": 0, "magnetic_order": "none"}, "notes_on_the_results": {"notes": ["The band edges are HSE06's, by our DFT code, 5.5 eV apart. Aligned by the mean electrostatic potential, HSE06's valence-band top lies 0.80 eV below r²SCAN's, and its conduction-band bottom 0.30 eV above r²SCAN's, whose gap is 4.39 eV with the supercell's settings. Unless it is said below, a deep level stays put while those edges move, so its depth changes by that edge's shift.", "The defect's levels aren't settled, since at a charge of +2, 0 and −2 the whole cell rearranged. Started from the same rearrangement, the perfect supercell gains nothing that matters in PBEsol, so the rearrangement is the defect's own, and reaches too far for this cell.", "These further numbers aren't settled. States at a charge of +2, 0 and −2 aren't counted, since the whole cell rearranged. If they are counted, then by r²SCAN's own states, at +2, 0 and −2, (+2/0) lies 0.72 eV above the valence-band top, and (0/−2) lies 0.14 eV below the conduction-band bottom. The formation energy in mid-gap is then 1.45 eV, under the conditions of growth that favour the defect most."]}, "run_times": {"this_property": ["Our DFT code, r²SCAN single point (24 atoms, 24 k-points): 16 s on 4 vCPUs (AMD EPYC).", "Our DFT code, HSE06 single point with band energies (24 atoms, 16 k-points, bands at 2 k-points): 69 s on 16 vCPUs (AMD EPYC).", "Our DFT code, r²SCAN single point with band energies (24 atoms, 54 k-points, bands at 4 k-points): 33 s on 4 vCPUs (AMD EPYC).", "Our DFT code, r²SCAN DFPT Γ-point phonons, permittivity and Born charges with their ground state (24 atoms, 24 k-points, further k-points of its own for the field's response): 78 s on 16 vCPUs (AMD EPYC).", "pydefect, finite-size charge corrections, 9 runs: 1 to 3 s each on 4 vCPUs (AMD EPYC), summing to 19 s.", "Its runs, timed or not, include those on the perfect crystal, and any on an element, but not those behind its hull of competing phases."]}}